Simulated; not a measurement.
{"material": "amorphous SiO₂/largely crystalline HfO₂ with an oxide layer of 50% Sn and 50% Zr", "family": "dipole layers between amorphous silica and largely crystalline hafnia", "design": {"dopant": "Zr", "codopant": "Sn", "share": 50}, "added_cations_1e14_per_cm2": {"Sn": 3.63, "Zr": 3.63}, "method": "Learned potentials made this structure. NEP89 quenched the two films, and PET-MAD relaxed them, and then, with every mass set to 25 u, melted the middle of the stack at 5000 K, held it at 3200 K for 4.5 ps, cooled it to 1400 K in 9 ps and then to 100 K, and relaxed it. r²SCAN at 500 eV (PAW, Γ point, dipole correction) then relaxed it for up to 12 steps, towards 0.12 eV/Å. Atoms tagged 0 stayed where the potentials put them, and those tagged 2 moved as one body. The undoped stacks' and crystalline oxides' values were calculated beforehand in the DFT code, with the same PAW files. A threshold shift is the vacuum step of a blank, which is the same stack with a layer of HfO₂, less this stack's.", "check_against_measurements": "This method missed its check: for six elements, differences between mean shifts were 0.32 V off, where 0.25 was allowed and predicting no change gives 0.44. That supports a large change's direction, and not its size. The other quantities are unchecked. No measured shift was compared for Sn. No measured shift was compared for Zr.", "limits": "There is no silicon channel, gate metal or fixed charge, and the layer was put at the interface by hand. The potentials have no explicit long-range electrostatics. PET-MAD's energies favour large dipoles more than r²SCAN's do, so it probably exaggerates differences between layers. The slab's free faces can set its gap. The melt's height is fixed by an assumed volume for each oxide, which the added thickness mostly repeats.", "note": "This is one small glass. Its step scatters from glass to glass by 0.6 to 1.2 V, depending on the layer, so only the mean of many is a prediction. A state's shares are as the DFT code divides it among the atoms, and another division would give other shares.", "zero_of_the_shifts": "The blank only adds HfO₂ to HfO₂, which should shift nothing, yet its vacuum step lies 0.26 ± 0.05 V from that of the stack with no layer, for an unknown cause. So the zero of these shifts is unsure by about that much, and those from the blank were mostly more negative than the measured ones. This layer's mean shift is negative from the blank and positive from the stack with no layer, so the calculation doesn't show which way it moves a threshold.", "threshold_shift_of_all_cells_V": {"mean": -0.092, "standard_error": 0.066, "cells": 121, "mean_from_the_stack_with_no_layer": 0.193}, "r2SCAN": {"vacuum_step_hafnia_less_silica_eV": -1.075, "slab_gap_eV": 1.84, "highest_filled_state_shares": {"Si": 0.0, "O": 0.95, "Hf": 0.05, "Sn": 0.0, "Zr": 0.0}, "lowest_empty_state_shares": {"Si": 0.01, "O": 0.51, "Hf": 0.05, "Sn": 0.44, "Zr": 0.0}, "threshold_shift_V": -0.704, "largest_force_left_eV_per_angstrom": 0.2, "dopants": {"Sn": {"effective_coordination_number": 5.07, "oxygen_bond_angstrom": 2.005, "share_of_its_oxygens_on_Si": 0.43, "share_of_its_oxygens_on_Hf": 0.67}, "Zr": {"effective_coordination_number": 5.16, "oxygen_bond_angstrom": 2.105, "share_of_its_oxygens_on_Si": 0.5, "share_of_its_oxygens_on_Hf": 0.56}}, "Si_O_Si_bridges": 39, "oxygens_on_one_Si": 18, "O_O_bonds": 0}, "structure_from_the_learned_potentials": {"cell_angstrom": [10.5, 10.5, 29.0], "elements": "Si O O Si O O O O O O O O O O Si O O O O Si O Si O Si O O O Si O O Si O Si Si O O O O O Si O O Si Si Si Si Si O O O O O O Si Si O O O Si Si Si Si O O O O O O Si Si O O O O O Hf O O Hf Hf O O O Hf Hf O Hf O Hf O O Hf O O O O O O O O O O Hf Hf O Hf O Hf Hf Hf O O Hf O O O O O O O O Hf O O O O O O Hf O O Hf O Hf Hf O Hf O Hf Hf Hf O O O O O Sn O O Sn O Sn O Zr Zr Sn O O O O O O O Zr O O O Zr", "tags": "011000001100101101111111010100100110011011101011111001101100001100000110122221121212221222111222221221211121111121112211121121211222111122212122111111111111111111111111", "positions_angstrom": [[5.218, 5.362, 7.931], [1.94, 7.368, 12.674], [8.172, 3.906, 9.684], [4.324, 3.213, 6.042], [1.137, 1.319, 5.857], [6.629, 0.207, 6.06], [0.399, 10.289, 8.012], [4.559, 6.758, 7.372], [3.04, 4.089, 9.878], [3.617, 0.504, 10.344], [2.836, 3.386, 5.4], [2.194, 7.564, 6.587], [0.65, 8.48, 10.117], [7.838, 1.337, 8.177], [1.671, 3.465, 9.274], [9.006, 6.321, 9.808], [4.456, 1.588, 6.17], [8.843, 9.444, 9.131], [5.285, 7.671, 12.797], [0.361, 1.504, 11.238], [5.111, 5.599, 9.522], [4.364, 9.88, 9.408], [1.293, 0.189, 11.626], [7.262, 3.834, 11.118], [0.028, 6.51, 5.439], [6.252, 8.983, 15.422], [10.154, 7.907, 7.593], [8.425, 6.596, 11.311], [5.563, 3.87, 5.166], [4.366, 4.037, 7.464], [2.937, 0.489, 11.843], [4.326, 9.26, 6.219], [7.028, 4.199, 5.867], [9.353, 4.924, 9.083], [9.671, 6.995, 12.235], [3.38, 8.829, 8.584], [7.637, 2.713, 6.076], [5.236, 8.906, 10.342], [1.55, 7.381, 16.624], [1.472, 2.885, 6.136], [3.741, 5.418, 12.017], [7.418, 7.841, 11.216], [6.063, 8.557, 11.684], [0.607, 7.782, 6.269], [2.568, 5.946, 13.068], [0.201, 0.11, 6.39], [2.962, 7.31, 15.796], [5.607, 3.734, 11.031], [2.949, 1.713, 12.932], [7.672, 5.25, 11.835], [6.351, 9.894, 12.679], [1.792, 2.91, 7.728], [9.182, 0.542, 6.079], [4.335, 4.702, 10.676], [8.299, 0.427, 9.46], [9.522, 5.233, 7.489], [7.15, 0.328, 10.542], [9.539, 9.86, 12.713], [10.381, 8.952, 8.825], [7.81, 1.194, 6.575], [5.103, 0.162, 6.612], [3.623, 8.076, 7.158], [0.368, 4.423, 9.454], [9.497, 1.088, 10.446], [5.194, 0.178, 8.219], [0.514, 9.245, 5.555], [6.644, 5.122, 7.162], [0.252, 3.848, 5.663], [9.777, 5.136, 5.902], [8.343, 2.203, 15.384], [1.366, 2.212, 10.223], [8.309, 4.967, 5.18], [7.532, 1.497, 19.489], [5.447, 8.329, 22.01], [5.448, 5.61, 21.825], [1.95, 6.864, 23.407], [1.949, 5.611, 21.825], [3.614, 1.533, 19.825], [6.444, 7.586, 16.813], [5.445, 1.609, 23.399], [7.937, 10.317, 17.23], [3.695, 0.316, 23.763], [4.144, 9.442, 20.228], [7.196, 9.447, 22.296], [0.197, 4.202, 22.313], [1.944, 3.084, 22.017], [3.683, 2.971, 18.288], [7.194, 2.756, 23.833], [8.944, 1.609, 23.401], [8.947, 3.087, 22.02], [6.492, 5.726, 16.206], [2.686, 1.374, 14.918], [3.639, 2.668, 16.194], [7.196, 8.011, 23.829], [1.94, 0.36, 21.812], [8.951, 5.615, 21.831], [8.944, 0.362, 21.812], [1.949, 8.331, 22.009], [8.202, 6.868, 17.556], [0.195, 2.756, 23.834], [5.445, 0.358, 21.811], [6.867, 2.365, 16.041], [3.697, 4.199, 22.306], [1.755, 0.715, 19.586], [0.191, 4.08, 20.206], [7.01, 5.08, 18.285], [3.698, 8.012, 23.828], [1.741, 5.291, 19.636], [8.911, 3.0, 19.76], [0.441, 3.318, 17.059], [8.971, 3.981, 18.003], [1.978, 4.455, 17.834], [5.448, 6.863, 23.408], [2.413, 9.747, 18.407], [7.17, 9.562, 20.138], [10.116, 9.309, 17.654], [7.194, 0.314, 23.768], [3.7, 5.568, 23.78], [7.31, 4.244, 20.104], [5.19, 1.395, 17.952], [1.754, 1.989, 18.0], [3.698, 9.447, 22.292], [5.361, 4.082, 17.763], [3.417, 4.241, 20.005], [7.198, 5.568, 23.786], [9.564, 1.844, 16.416], [8.948, 8.334, 22.018], [2.605, 7.152, 19.453], [10.008, 6.725, 16.621], [5.447, 3.083, 22.014], [0.205, 5.568, 23.789], [1.944, 1.609, 23.4], [5.94, 6.767, 18.801], [5.532, 0.376, 19.673], [6.111, 0.41, 16.483], [0.266, 9.506, 20.128], [0.199, 9.449, 22.294], [0.192, 0.314, 23.769], [8.95, 6.866, 23.414], [4.344, 7.959, 18.907], [7.197, 4.201, 22.311], [1.239, 2.865, 15.229], [3.695, 2.757, 23.829], [0.202, 8.012, 23.827], [5.517, 9.38, 17.958], [8.204, 0.757, 14.59], [1.089, 8.318, 18.634], [1.4, 4.818, 12.941], [3.197, 8.696, 15.065], [5.326, 4.011, 15.49], [9.597, 8.131, 15.287], [4.771, 9.209, 13.994], [1.101, 0.154, 15.258], [8.8, 10.335, 19.172], [8.016, 0.628, 12.374], [0.08, 3.807, 13.906], [4.182, 7.22, 16.919], [10.403, 2.303, 12.547], [4.618, 0.495, 15.033], [7.651, 2.582, 12.028], [3.055, 6.081, 14.67], [8.71, 3.468, 14.46], [3.454, 9.707, 12.594], [0.43, 8.522, 12.099], [0.179, 6.548, 18.647], [10.425, 4.985, 15.783], [10.188, 1.413, 19.412], [9.77, 10.064, 15.735]]}, "structure_after_r2SCAN": {"cell_angstrom": [10.5, 10.5, 29.0], "elements": "Si O O Si O O O O O O O O O O Si O O O O Si O Si O Si O O O Si O O Si O Si Si O O O O O Si O O Si Si Si Si Si O O O O O O Si Si O O O Si Si Si Si O O O O O O Si Si O O O O O Hf O O Hf Hf O O O Hf Hf O Hf O Hf O O Hf O O O O O O O O O O Hf Hf O Hf O Hf Hf Hf O O Hf O O O O O O O O Hf O O O O O O Hf O O Hf O Hf Hf O Hf O Hf Hf Hf O O O O O Sn O O Sn O Sn O Zr Zr Sn O O O O O O O Zr O O O Zr", "tags": "011000001100101101111111010100100110011011101011111001101100001100000110122221121212221222111222221221211121111121112211121121211222111122212122111111111111111111111111", "positions_angstrom": [[5.218, 5.362, 7.931], [2.055, 7.256, 12.634], [8.272, 3.825, 9.661], [4.324, 3.213, 6.042], [1.137, 1.319, 5.857], [6.629, 0.207, 6.06], [0.399, 10.289, 8.012], [4.559, 6.758, 7.372], [3.089, 3.986, 9.866], [3.661, 0.414, 10.345], [2.836, 3.386, 5.4], [2.194, 7.564, 6.587], [0.521, 8.498, 10.208], [7.838, 1.337, 8.177], [1.698, 3.426, 9.261], [9.059, 6.268, 9.789], [4.456, 1.588, 6.17], [8.81, 9.412, 9.049], [5.33, 7.598, 12.611], [0.397, 1.42, 11.192], [5.149, 5.578, 9.52], [4.401, 9.84, 9.369], [1.308, 0.115, 11.605], [7.311, 3.769, 11.037], [0.028, 6.51, 5.439], [6.515, 8.838, 15.11], [10.154, 7.907, 7.593], [8.47, 6.522, 11.272], [5.563, 3.87, 5.166], [4.366, 4.037, 7.464], [2.937, 0.416, 11.792], [4.326, 9.26, 6.219], [7.028, 4.199, 5.867], [9.418, 4.882, 9.062], [9.706, 6.862, 12.242], [3.38, 8.829, 8.584], [7.637, 2.713, 6.076], [5.331, 8.839, 10.213], [1.87, 7.105, 16.43], [1.472, 2.885, 6.136], [3.908, 5.306, 11.951], [7.557, 7.84, 11.165], [6.151, 8.492, 11.544], [0.607, 7.782, 6.269], [2.718, 5.823, 12.94], [0.201, 0.11, 6.39], [3.268, 7.068, 15.63], [5.676, 3.591, 10.879], [3.029, 1.705, 12.797], [7.631, 5.211, 11.752], [6.398, 9.832, 12.544], [1.792, 2.91, 7.728], [9.182, 0.542, 6.079], [4.412, 4.587, 10.595], [8.29, 0.38, 9.403], [9.522, 5.233, 7.489], [7.135, 0.319, 10.48], [9.626, 9.844, 12.995], [10.381, 8.952, 8.825], [7.81, 1.194, 6.575], [5.103, 0.162, 6.612], [3.623, 8.076, 7.158], [0.432, 4.421, 9.462], [9.496, 0.937, 10.49], [5.194, 0.178, 8.219], [0.514, 9.245, 5.555], [6.644, 5.122, 7.162], [0.252, 3.848, 5.663], [9.777, 5.136, 5.902], [8.462, 2.232, 15.105], [1.35, 2.134, 10.149], [8.309, 4.967, 5.18], [7.814, 1.276, 19.161], [5.712, 8.138, 21.642], [5.714, 5.419, 21.458], [2.216, 6.674, 23.039], [2.215, 5.42, 21.458], [3.856, 1.393, 19.519], [6.613, 7.399, 16.44], [5.71, 1.418, 23.031], [8.232, 10.172, 16.871], [3.961, 0.125, 23.396], [4.39, 9.306, 19.852], [7.462, 9.256, 21.928], [0.463, 4.011, 21.945], [2.21, 2.893, 21.649], [3.922, 2.857, 18.106], [7.459, 2.565, 23.465], [9.209, 1.418, 23.034], [9.212, 2.896, 21.652], [6.623, 5.519, 15.577], [2.846, 1.254, 14.727], [4.001, 2.843, 15.769], [7.461, 7.82, 23.462], [2.206, 0.17, 21.444], [9.216, 5.424, 21.464], [9.209, 0.171, 21.445], [2.214, 8.14, 21.641], [8.398, 6.584, 16.974], [0.46, 2.565, 23.467], [5.711, 0.167, 21.444], [6.991, 2.473, 15.798], [3.962, 4.008, 21.938], [2.036, 0.532, 19.208], [0.475, 3.839, 19.819], [7.43, 4.944, 18.082], [3.964, 7.822, 23.46], [1.964, 5.162, 19.328], [9.187, 2.736, 19.473], [0.671, 3.084, 16.898], [9.195, 3.767, 17.725], [2.252, 4.231, 17.579], [5.713, 6.672, 23.04], [2.634, 9.599, 18.029], [7.431, 9.358, 19.724], [10.295, 8.894, 17.233], [7.459, 0.124, 23.4], [3.966, 5.377, 23.413], [7.616, 4.049, 19.788], [5.47, 1.275, 17.631], [2.199, 1.751, 17.513], [3.963, 9.256, 21.924], [5.67, 4.028, 17.637], [3.69, 4.104, 19.694], [7.463, 5.377, 23.418], [9.741, 1.76, 15.98], [9.213, 8.143, 21.65], [2.916, 6.99, 19.104], [10.308, 6.668, 16.282], [5.713, 2.892, 21.646], [0.47, 5.378, 23.421], [2.209, 1.418, 23.032], [6.367, 6.639, 18.492], [5.819, 0.218, 19.342], [6.391, 0.258, 16.166], [0.498, 9.382, 19.73], [0.464, 9.258, 21.926], [0.458, 0.123, 23.401], [9.215, 6.675, 23.046], [4.71, 7.744, 18.699], [7.462, 4.011, 21.943], [1.49, 2.749, 15.05], [3.96, 2.566, 23.462], [0.467, 7.821, 23.46], [5.764, 9.172, 17.58], [8.023, 0.773, 14.438], [1.363, 8.138, 18.304], [1.542, 4.716, 12.784], [3.486, 8.506, 15.023], [5.576, 3.915, 15.63], [10.145, 7.962, 14.787], [4.888, 9.122, 13.825], [1.275, 0.029, 14.94], [9.079, 10.09, 18.78], [8.047, 0.603, 12.263], [0.257, 3.734, 13.807], [4.515, 6.896, 16.712], [10.446, 2.224, 12.496], [4.782, 0.404, 14.886], [7.676, 2.535, 12.001], [3.343, 5.866, 14.498], [8.827, 3.512, 14.225], [3.383, 9.689, 12.678], [0.459, 8.38, 12.229], [0.41, 6.374, 18.386], [10.676, 4.825, 15.626], [10.5, 1.281, 18.797], [9.925, 9.932, 15.215]]}, "run_times": ["melt and quench of 2 cells with the learned potential PET-MAD, 64 runs (168 atoms): 2,034 to 7,077 s each on 4 vCPUs (AMD EPYC, Intel Xeon).", "r²SCAN relaxation, 127 runs (168 atoms): 129 to 1,223 s each on 16 vCPUs (AMD EPYC, Intel Xeon).", "HSE06 single point, 4 runs (168 atoms): 592 to 696 s each on 16 vCPUs (AMD EPYC, Intel Xeon)."]}